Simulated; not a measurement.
{"fragment": "NH2NH", "formula": "H3N2", "covered_by": "NH*, 4 in the cell, or 4.0 a nm²", "face": "Rh(111)", "about": "Part of a network of reactions for the thermal atomic layer deposition of Rh on itself. The slab was cut from the crystal at rev-vdW-DF2's lattice (a = 3.811 Å), and is 6.6 Å thick, with its lowest 50% of atoms held. In rev-vdW-DF2's tests of this slab with Cl, CO and an adatom, a finer k-mesh than the energies' moved an energy of adsorption by up to 0.01 eV (0.6%), a wider cell (where the site was the same) by 0.04 eV (2.1%), and more held layers by 0.06 eV (3.0%), where the percentages are of those energies' mean size. The clean slab has no moment in rev-vdW-DF2, but r²SCAN+rVV10 has a magnetic state that is 3 meV an atom lower, which isn't used.", "method": "Plane-wave PAW DFT in our DFT code. rev-vdW-DF2 made the structures and vibrations, from starts that learned potentials proposed, and r²SCAN+rVV10, optB88-vdW and RPBE are single points on those structures. optB88-vdW is close kin to rev-vdW-DF2, so their agreement shows little. RPBE has no dispersion, so it binds large fragments too weakly, to the slab and to each other. A star marks what is adsorbed. Energies are electronic, with no zero-point energy unless they say so. PET-MAD ran with D3 dispersion. The slab is Rh64, with its lowest 32 atoms held, in a cell of 1.01 nm² by 22.5 Å, with a dipole correction. Its k-mesh is 2×2 shifted for structures and 3×3 shifted for energies, which are extrapolated from a Gaussian smearing of 0.2 eV. Each energy had a search for lower electronic states. rev-vdW-DF2's also tested for a magnet, and the other methods have spin only where it found one. In a bond or a structure the slab's atoms are marked (s) and the layer's (l), and z is from the slab's highest atom under the layer alone. Atoms count as bonded within 1.22 times the sum of their covalent radii plus 0.1 Å, and hollows of different stacking aren't told apart. Wavenumbers are with the slab held still, so by the reduced mass the stretch of a bond to one of its atoms is too low, by up to about half where that atom is much the lighter. The layer is held still too, so the stretch of a heavy atom's bond to one of its light atoms can be several times too low. The layer's copies are spectators, and whatever the equation names is added to them. Every structure has that same count, which stay whole on the slab but are arranged anew, and its energy is taken against the layer alone, as its own search arranged it, which needn't be the lowest way. What is added can squeeze the spectators into the rest of a small cell, which can cost more than on a wide face at this coverage. Only a metal atom that is added, bare or in a complex, may bond to spectators, and not if one of its ligands is their like. Any other bond to one counts as another species, and so as another step. Whether such a layer would form, or last at a process's temperature, isn't tested here.", "the_layer_alone_in_rev-vdW-DF2": {"copies_by_their_bonds": {"N to 3 Rh": 4}}, "known_errors": ["Against 9 binding energies of H, O and small molecules on Ru, Rh and Ir, derived from measurements, the mean absolute error was 0.33 eV (29% of the mean size) in rev-vdW-DF2, 0.49 (43%) in r²SCAN+rVV10, 0.33 (29%) in optB88-vdW and 0.29 (25%) in RPBE. In rev-vdW-DF2, all of them were too strong. RPBE's error is mostly that of NH₃ and two alkanes, which it binds too weakly or not at all. In rev-vdW-DF2, 7 differences between them of over 0.2 eV (0.61 on average) were 25% off, and 100% had the right sign. So rev-vdW-DF2 missed our pass mark (0.2 eV and 25%, with differences under 50% off and 85% right in sign). Trends between faces are barely tested. No measured case had a halogen, a precursor or a large ligand, or was on Mo or a compound.", "That check is of clean faces. Among spectators only two values were checked, water's binding among O on Ru and CO's barrier to burning among O on Rh (with 0.44 of a layer, against the measured 0.5), and the mean absolute error was 0.18 eV (20% of the mean size) in rev-vdW-DF2, 0.33 (37%) in r²SCAN+rVV10, 0.18 (21%) in optB88-vdW and 0.27 (30%) in RPBE. These are too few for a pass.", "A lower arrangement may exist. A fragment that is no step's reactant has seldom had such a start.", "Of 161 random states and tops on covered faces, a search twice as long from another seed found one lower by over 0.1 eV for 29 (18%), by 1.12 eV at most, and only a higher one for 25. It found one for 1 of the 2 that had none.", "In 14 random cases with no spin in the narrower cells, VASP's r²SCAN+rVV10 gave the saddles' heights over their two ends within 0.008 eV of this program's on average (1.0% of their mean size), and 0.04 eV at worst."], "search": "The learned potential PET-MAD relaxed 56 starts, and then 32 changes to the lowest. Some were set aside, as a spectator broke up (1 start). Another learned potential relaxed the lowest again. DFT relaxed 4 of the proposed structures.", "reaction": "2 NH3(g) → NH2NH* + 1.5 H2(g)", "its_energy_eV": {"covered": {"rev-vdW-DF2": 0.94, "r²SCAN+rVV10": 0.91, "optB88-vdW": 0.96, "RPBE": 2.0, "range": "1.09 eV, 91% of their mean size (0.05 eV without RPBE)", "signs": "agree"}, "clean": {"rev-vdW-DF2": 0.45, "r²SCAN+rVV10": 0.42, "optB88-vdW": 0.47, "RPBE": 1.5}}, "rise_from_the_clean_face_eV": {"rev-vdW-DF2": 0.49, "r²SCAN+rVV10": 0.49, "optB88-vdW": 0.49, "RPBE": 0.5, "range": "0.01 eV, 2% of their mean size (0.00 eV without RPBE)", "signs": "agree"}, "in_rev-vdW-DF2": {"bonded": "N to 2 Rh; N to 1 Rh", "bonded_on_the_clean_face": "N to 2 Rh; N to 1 Rh", "bonds_to_the_slab_Å": {"N1–Rh(s)": [2.08, 2.08], "N3–Rh(s)": [2.13]}, "own_bonds_Å": {"N1–H2": 1.03, "N1–N3": 1.44, "N3–H4": 1.03, "N3–H5": 1.03}, "bader_charge_e": -0.19, "bader_charges_e": {"N1": -0.64, "H2": 0.36, "N3": -0.66, "H4": 0.37, "H5": 0.38}, "work_function_eV": {"the_layer_alone": 4.18, "with_it": 3.27}, "wavenumbers_cm-1": "191 226 341 373 461 590 639 873 986 1181 1259 1530 3262 3314 3366", "to_the_nearest_spectators_Å": ["H4–N(l) 3.34", "H5–N(l) 3.57", "N1–N(l) 3.64"], "structure_Å": "N1 0.00 0.00 1.55; H2 -0.53 -0.34 2.36; N3 1.19 0.72 1.93; H4 0.98 1.59 2.43; H5 1.85 0.12 2.45; Rh(s) 0.44 -1.27 -0.04; Rh(s) -0.94 0.98 -0.03; Rh(s) 1.83 1.07 -0.07; N(l) -0.92 4.07 1.23; N(l) 4.46 -1.99 1.24; N(l) -2.25 -2.84 1.19"}, "run_times": ["a search for a fragment's layers with the learned potential PET-MAD (104 atoms): 1,187 s on 16 vCPUs (AMD EPYC).", "anneals by molecular dynamics, and relaxations with a learned potential, and not DFT (72 atoms): 93 s on one shared H100.", "relaxations with a learned potential, and not DFT, 2 runs (72 to 77 atoms): 1 s each on one shared H100.", "rev-vdW-DF2 relaxation of a slab in our DFT code, 8 runs (72 to 77 atoms): 35 to 258 s each on 16 vCPUs (AMD EPYC, Intel Xeon).", "rev-vdW-DF2 single point on a slab in our DFT code, with a search for lower electronic states, 3 runs (72 to 77 atoms): 18 to 267 s each on 16 vCPUs (AMD EPYC).", "a search for a fragment's poses with the learned potential PET-MAD (69 atoms): 74 s on 16 vCPUs (AMD EPYC).", "a search for a fragment's poses among spectators with the learned potential PET-MAD (77 atoms): 166 s on 16 vCPUs (Intel Xeon).", "r²SCAN+rVV10 single point on a slab in our DFT code, with a search for lower electronic states, 2 runs (72 to 77 atoms): 89 to 136 s each on 16 vCPUs (AMD EPYC).", "optB88-vdW single point on a slab in our DFT code, with a search for lower electronic states, 2 runs (72 to 77 atoms): 37 to 110 s each on 16 vCPUs (AMD EPYC, Intel Xeon).", "RPBE single point on a slab in our DFT code, with a search for lower electronic states, 2 runs (72 to 77 atoms): 25 to 107 s each on 16 vCPUs (AMD EPYC, Intel Xeon).", "rev-vdW-DF2 force constants of an adsorbate by finite differences in our DFT code (77 atoms): 351 s on 16 vCPUs (AMD EPYC)."]}